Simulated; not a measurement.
{"formula": "TaMnP", "space_group": "Pnma", "property": "magnetic ordering temperature, exchange couplings and magnons", "method": {"name": "r²SCAN linear response, with a classical Monte Carlo", "program": "The DFT code and UppASD 6.0.2"}, "notes": ["The spins are turned slightly, with all the electrons free to relax, and the energy is mapped on E = −Σ J e·e over pairs of unit vectors, so a positive J favours parallel spins.", "The Curie–Weiss temperature is much rougher than an ordering temperature, and can have the wrong sign where couplings compete.", "A coupling's neighbours are the number of such pairs that an atom of its first site has, on average.", "The values leave out spin–orbit coupling.", "The remaining notes are on the crystal's structure and ground state.", "r²SCAN can give a metal moments that are too large, or that the real one lacks, and can choose the wrong order."], "caution": "Some of these results are doubtful; see the notes after them.", "structure": {"cell": {"a": 6.187, "b": 3.489, "c": 7.36}, "sites": [["Ta", "4c", 0.033, 0.25, 0.1664], ["Mn", "4c", 0.1399, 0.25, 0.5614], ["P", "4c", 0.2676, 0.25, 0.8673]], "relaxed_in": "r²SCAN", "starting_structure": "a calculated one from the Materials Project"}, "values": {"neel_temperature_K": 691, "mean_field_temperature_K": 965, "curie_weiss_temperature_K": 168, "model_keeps_the_order": true, "magnon_bandwidth_meV": 312, "fastest_magnon_speed_km_per_s": 57, "slowest_magnon_speed_km_per_s": 24, "mean_spins_with_what_they_induce_μB": {"Mn": 2.18}, "chief_couplings": [{"pair": "Mn–Mn", "distance_Å": 2.62, "neighbours": 2, "spins": "parallel", "J_meV": 50.0}, {"pair": "Mn–Mn", "distance_Å": 3.49, "neighbours": 2, "spins": "parallel", "J_meV": 25.8}, {"pair": "Mn–Mn", "distance_Å": 4.16, "neighbours": 2, "spins": "opposed", "J_meV": -21.3}, {"pair": "Mn–Mn", "distance_Å": 4.29, "neighbours": 4, "spins": "opposed", "J_meV": 7.3}, {"pair": "Mn–Mn", "distance_Å": 5.43, "neighbours": 4, "spins": "opposed", "J_meV": -16.2}, {"pair": "Mn–Mn", "distance_Å": 5.53, "neighbours": 2, "spins": "opposed", "J_meV": -9.6}]}, "measured": ["The measured magnetic order is antiferromagnetic, in the crystal's own cell, with a small net moment, at 13.5 K, by neutron diffraction, on a powder (Kotegawa et al., arXiv:2409.04064, 2024).", "The measured Néel temperature is 242 K, by electrical resistivity, the higher of two crystals, the other at 225 K (Kotegawa et al., arXiv:2409.04064, 2024).", "A real order can be non-collinear, or repeat over a longer distance than any of the few arrangements that are calculated."], "ground_state": {"method": "r²SCAN", "program": "dft", "energy_above_hull_meV_per_atom": 0, "magnetic_order": "antiferromagnetic"}, "notes_on_the_results": {"notes": ["In this calculation it is a metal.", "All of one atom's couplings add up to: Mn +250 meV. In such a sum each counts as positive where it favours this order. The model fades them out between 12 and 24 Å, and each sum is of the faded ones, though the chief couplings are given whole. In the model, parallel spins lie 103 meV per spin above this order, with the structure held.", "In the model this order is stable against every small turn, so no spiral, canting or other order lies lower.", "Couplings that oppose this order cancel 31% of those that favour it. The Monte Carlo's figure is sensitive to errors in that share.", "The magnons are from linear spin-wave theory without anisotropy. The higher magnons would be broadened by the electrons' spin flips.", "The response is on a k-mesh of 576 points, with a smearing of 0.1 eV.", "A metal's distant couplings converge slowly. In our test on 142 metals of up to 16 atoms, by the force theorem, a k-mesh 1.5 times as fine, with the couplings faded out by 36 Å, changed the mean-field temperature by a median 1%. It changed those stiffnesses and magnon speeds that we would give as values by a median 3%, and one in ten by over 14%, and it reversed the order's stability against small turns in 9 of the metals."]}, "run_times": {"this_property": ["r²SCAN single point (12 atoms, 96 k-points, spin-polarised, light settings): 17 s on 4 vCPUs (AMD EPYC).", "r²SCAN single point with exchange couplings (12 atoms, 576 k-points, spin-polarised): 4.7 min on 16 vCPUs (AMD EPYC).", "UppASD, classical Heisenberg Monte Carlo temperature scan with the model's ground state and spin waves (4 spins and 2,944 couplings per cell, supercells of some thousands of spins): 5.9 min on 4 vCPUs (AMD EPYC).", "Together these used 1.7 vCPU-hours."]}}